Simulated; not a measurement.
{"formula": "KCr(CO3)2", "space_group": "R-3", "property": "band gap", "method": {"name": "HSE06, without phonons or spin–orbit coupling", "program": "dft", "known_error": "In our tests on 44 magnetic insulators of 3d metals, HSE06 missed the measured gap, mostly an edge of absorption, by 0.7 eV on average, and was usually too wide."}, "notes": ["The least direct gap is taken within one spin.", "HSE06's band edges were sought on its k-mesh, at points where the ground state's bands lie at or near their edges, and where its own levels pointed to a narrower gap. So a place that symmetry doesn't fix is usually taken from those bands, and is only rough.", "Excitations within a partly filled d shell can absorb light far below this gap.", "Coordinates of k are in the reciprocal axes of the conventional cell.", "The remaining notes are on the crystal's structure and ground state.", "r²SCAN+U can choose the wrong magnetic order, or give one to a crystal that really has none."], "caution": "The crystal's structure or ground state is in some doubt; see the notes after the results.", "structure": {"cell": {"a": 4.78, "c": 18.161}, "sites": [["K", "3a", 0, 0, 0], ["Cr", "3b", 0, 0, 0.5], ["C", "6c", 0, 0, 0.2272], ["O", "18f", 0.0442, 0.4252, 0.896]], "relaxed_in": "r²SCAN+U (U = 1 eV on Cr)", "starting_structure": "a calculated one, made by putting other elements into a structure from the Materials Project or the Crystallography Open Database and relaxing it with the learned potential PET-OMat"}, "values": {"band_gap_eV": 4.73, "gap_type": "indirect", "valence_top_at": "near k = (0.5, −0.2, 1)", "conduction_bottom_at": "zone-boundary point k = (0, 0.5, 1)", "least_direct_gap_eV": 4.81, "least_direct_gap_at": "zone-boundary point k = (0.5, 0, 0.5)", "sizes_of_the_largest_moments_within_atomic_spheres_μB": {"Cr": 2.48}}, "ground_state": {"method": "r²SCAN+U", "program": "dft", "energy_above_hull_meV_per_atom": 0, "band_gap_eV": 3.26, "magnetic_order": "ferromagnetic", "kind_of_order_is_decided_in_this_method": false}, "notes_on_the_results": {"notes": ["Both edges belong to the majority spin.", "The remaining notes are on the crystal's structure and ground state.", "The magnetic order is undecided, since the lowest states are too close to rank with confidence."]}, "run_times": {"this_property": ["HSE06 single point with band energies (10 atoms, 49 k-points, bands at 4 k-points, spin-polarised): 24 s on 16 vCPUs (Intel Xeon)."]}}